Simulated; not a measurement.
{"formula": "ScPdGa", "space_group": "Pnma", "property": "pair of antisites", "of": {"defect": "Ga and Pd on each other's sites", "charge": 0}, "method": {"name": "r²SCAN supercell, relaxed in a fixed cell", "program": "dft", "known_error": "It wasn't checked against measurement; in our tests larger cells changed it by up to 0.52 eV, and may change it by more where the two atoms aren't neighbours or leave their sites."}, "notes": ["Two nearby atoms of unlike elements, from among Ga, Pd and Sc, were exchanged in a supercell of 48 atoms that repeats every 9.8 Å, and all atoms were relaxed in the fixed cell."], "caution": "The crystal's structure or ground state is in some doubt; see the notes after the results.", "structure": {"cell": {"a": 6.279, "b": 4.373, "c": 7.534}, "sites": [["Sc", "4c", -0.0088, 0.25, 0.2172], ["Pd", "4c", 0.23, 0.25, 0.5877], ["Ga", "4c", 0.299, 0.25, 0.9189]], "relaxed_in": "r²SCAN", "starting_structure": "a calculated one from the Materials Project"}, "values": {"energy_to_exchange_two_nearby_atoms_eV": 0.88}, "ground_state": {"method": "r²SCAN", "program": "dft", "energy_above_hull_meV_per_atom": 0, "magnetic_order": "none"}, "notes_on_the_results": {"notes": ["The cheapest pair is Ga–Pd (2.53 Å), whose exchange takes 0.88 eV.", "The mean distance to the atoms that were nearest to each site goes from 2.58 to 2.69 Å with Pd on Ga's site (1 Ga and 3 Pd, which end at 2.48 to 2.89 Å) and from 2.63 to 2.63 Å with Ga on Pd's site (1 Sc, 1 Pd and 3 Ga, which end at 2.48 to 2.90 Å).", "A learned potential (PET-OMat) gave DFT its first guesses, and found no other low minimum by pushing the atoms around this pair, leaving aside any in which it goes back. Also relaxed: Ga–Pd (2.71 Å), 0.30 eV higher. That comparison is only on the relaxation's coarser k-points. Further pairs were relaxed only with that potential, which puts Pd–Sc (2.98 Å), Pd–Sc (2.82 Å), Ga–Sc (2.96 Å) and 4 more higher, though it can misrank them.", "The remaining notes are on the crystal's structure and ground state.", "Learned potentials relaxed some other structures of this formula and put them higher, and DFT didn't calculate them, so one may still be lower."]}, "run_times": {"this_property": ["The learned potential PET-OMat, relaxations of a supercell with an antisite pair (48 atoms, 9 defect positions): 27 s on 16 vCPUs (AMD EPYC).", "r²SCAN relaxation in a fixed cell, 3 runs (48 atoms, 3×3×3 k-mesh): from 30 s (4 steps) to 75 s (5 steps) on 16 vCPUs, summing to 2.9 min.", "r²SCAN single point, 5 runs (48 atoms): from 74 s to 2.7 min (both of those: 3×3×3 k-mesh, spin-polarised) on 16 vCPUs, summing to 11 min.", "r²SCAN single point, 2 runs (12 atoms): 10 s (108 k-points) and 26 s (768 k-points) on 4 vCPUs (Intel Xeon 6975P-C).", "Together these used 3.9 vCPU-hours.", "Its runs, timed or not, include those on the perfect crystal."]}}